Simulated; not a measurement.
{"formula": "KPa(PO4)2", "space_group": "P-3", "property": "spin–orbit splittings at the band edges", "method": {"name": "r²SCAN with spin–orbit coupling", "program": "dft", "known_error": "In our tests on 11 semiconductors with no atom heavier than tellurium, r²SCAN's split-off energies were typically 5% under the measured ones (in Carrier and Wei, arXiv:cond-mat/0403409), while its gaps are usually too narrow, and its spin splittings have had only one test against measurement (Sakano et al., arXiv:1205.3005)."}, "notes": ["The bands, and so the gap, were made self-consistent with spin–orbit coupling, with no atom moved.", "The crystal has an inversion, which with time reversal keeps every level twofold, so no band's spins are split.", "The remaining notes are on the crystal's structure and ground state.", "Few compounds of Pa have been made, so a missing competing phase is likelier than usual.", "Where empty 5f levels set the gap, that in r²SCAN can be far narrower than a hybrid functional's, and we haven't tested it against measurement.", "With spin–orbit coupling a gap in r²SCAN is usually too narrow, so it needn't be nearer the real one than the gap without."], "caution": "Some of these results are doubtful; see the notes after them.", "values": {"r²SCAN_gap_without_the_coupling_eV": 2.89, "r²SCAN_gap_with_the_coupling_eV": 2.73, "valence_top_at": "Γ", "conduction_bottom_at": "L", "valence_spin_splitting_meV": 0, "valence_spin_splitting_coefficient_α_eV_Å": 0, "conduction_spin_splitting_meV": 0, "conduction_spin_splitting_coefficient_α_eV_Å": 0}, "structure": {"cell": {"a": 5.214, "c": 8.404}, "sites": [["K", "1a", 0, 0, 0], ["Pa", "1b", 0, 0, 0.5], ["P", "2d", "1/3", "2/3", 0.2691], ["O", "2d", "1/3", "2/3", 0.0935], ["O", "6g", 0.0922, 0.3665, 0.3435]], "relaxed_in": "r²SCAN", "starting_structure": "a calculated one from the Alexandria database"}, "ground_state": {"method": "r²SCAN", "program": "dft", "energy_above_hull_meV_per_atom": 13, "magnetic_order": "none"}, "notes_on_the_results": {"notes": ["Without the coupling, the conduction edge at L has three levels within 454 meV. With it, the second pair of levels there lies 523 meV higher than the first, and the third 670 meV higher. The closest fit to one threefold level has a split-off energy of 447 meV. That doesn't count as a value, since they may be unrelated f levels of Pa.", "Without the coupling, the valence edge isn't a threefold level that lies clear of the other bands, so it gets no split-off energy."]}, "run_times": {"this_property": ["r²SCAN+SOC single point with band energies (12 atoms, 48 k-points, with a search for the band edges over many further k-points): 7 s on 16 vCPUs (Intel Xeon)."]}}